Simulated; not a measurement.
{"material": "amorphous SiO₂/largely crystalline HfO₂ with an oxide layer of 75% Ti and 25% Ta", "family": "dipole layers between amorphous silica and largely crystalline hafnia", "design": {"dopant": "Ti", "codopant": "Ta", "share": 25}, "added_cations_1e14_per_cm2": {"Ta": 1.81, "Ti": 5.44}, "method": "Learned potentials made this structure. NEP89 quenched the two films, and PET-MAD relaxed them, and then, with every mass set to 25 u, melted the middle of the stack at 5000 K, held it at 3200 K for 4.5 ps, cooled it to 1400 K in 9 ps and then to 100 K, and relaxed it. r²SCAN at 500 eV (PAW, Γ point, dipole correction) then relaxed it for up to 12 steps, towards 0.12 eV/Å. Atoms tagged 0 stayed where the potentials put them, and those tagged 2 moved as one body. The undoped stacks' and crystalline oxides' values were calculated beforehand in the DFT code, with the same PAW files. A threshold shift is the vacuum step of a blank, which is the same stack with a layer of HfO₂, less this stack's.", "check_against_measurements": "This method missed its check: for six elements, differences between mean shifts were 0.32 V off, where 0.25 was allowed and predicting no change gives 0.44. That supports a large change's direction, and not its size. The other quantities are unchecked. Measured with Ti alone, in other stacks: about +0.25 V for 1 nm of its oxide (Maeng et al., Applied Physics Letters 96, 082905, 2010).", "limits": "There is no silicon channel, gate metal or fixed charge, and the layer was put at the interface by hand. The potentials have no explicit long-range electrostatics. PET-MAD's energies favour large dipoles more than r²SCAN's do, so it probably exaggerates differences between layers. The slab's free faces can set its gap. The melt's height is fixed by an assumed volume for each oxide, which the added thickness mostly repeats.", "note": "This is one small glass. Its step scatters from glass to glass by 0.6 to 1.2 V, depending on the layer, so only the mean of many is a prediction. A state's shares are as the DFT code divides it among the atoms, and another division would give other shares.", "zero_of_the_shifts": "The blank only adds HfO₂ to HfO₂, which should shift nothing, yet its vacuum step lies 0.26 ± 0.05 V from that of the stack with no layer, for an unknown cause. So the zero of these shifts is unsure by about that much, and those from the blank were mostly more negative than the measured ones.", "threshold_shift_of_all_cells_V": {"mean": -0.002, "standard_error": 0.066, "cells": 128, "mean_from_the_stack_with_no_layer": 0.263}, "r2SCAN": {"vacuum_step_hafnia_less_silica_eV": -1.445, "slab_gap_eV": 2.739, "highest_filled_state_shares": {"Si": 0.0, "O": 0.94, "Hf": 0.05, "Ta": 0.0, "Ti": 0.01}, "lowest_empty_state_shares": {"Si": 0.0, "O": 0.2, "Hf": 0.03, "Ta": 0.03, "Ti": 0.74}, "threshold_shift_V": 0.824, "largest_force_left_eV_per_angstrom": 0.079, "dopants": {"Ta": {"effective_coordination_number": 4.97, "oxygen_bond_angstrom": 1.934, "share_of_its_oxygens_on_Si": 0.3, "share_of_its_oxygens_on_Hf": 0.3}, "Ti": {"effective_coordination_number": 4.59, "oxygen_bond_angstrom": 1.909, "share_of_its_oxygens_on_Si": 0.19, "share_of_its_oxygens_on_Hf": 0.62}}, "Si_O_Si_bridges": 42, "oxygens_on_one_Si": 12, "O_O_bonds": 0}, "structure_from_the_learned_potentials": {"cell_angstrom": [10.5, 10.5, 29.0], "elements": "Si O O Si Si O O O O Si O O O Si O Si O Si O O O O Si O Si Si Si Si O O Si O O O Si Si Si Si O O O O Si O O O Si O O O O O O O O Si O O O O O O O O O Si O Si O Si O Si O O O Hf O O Hf O Hf Hf Hf O O Hf Hf O Hf O O O Hf O Hf O O O O O Hf Hf O O Hf O Hf O O O O O O Hf Hf O O Hf O O O O O Hf O Hf O O O Hf O Hf O O O Hf Hf O O Hf O O O O Ta O O O Ti Ti O O O O Ti O O O O O Ti O Ti O O O Ta Ti O", "tags": "0111101011101010110111000111001100110100100001010011111111011110001000012122112121212112222112111121222122111121111221221211222222122112121121211111111111111111111111111", "positions_angstrom": [[6.169, 8.598, 8.393], [0.323, 10.409, 11.627], [9.613, 3.147, 9.676], [9.28, 10.145, 11.147], [7.766, 3.049, 13.425], [3.147, 6.063, 6.634], [0.143, 6.883, 10.693], [7.966, 6.501, 5.89], [5.666, 7.975, 9.835], [5.653, 7.373, 11.358], [7.568, 9.106, 14.758], [3.481, 0.656, 8.053], [6.363, 3.539, 12.825], [1.668, 5.991, 7.324], [2.629, 9.037, 13.318], [1.436, 3.488, 6.024], [0.428, 5.811, 18.445], [1.368, 1.109, 11.997], [7.749, 8.847, 8.584], [0.781, 2.484, 11.447], [5.048, 1.305, 10.053], [2.208, 8.465, 10.703], [9.06, 3.06, 6.37], [9.16, 4.525, 7.015], [2.323, 1.757, 8.241], [9.913, 3.276, 11.275], [5.195, 4.492, 12.262], [1.156, 7.731, 9.738], [2.502, 4.258, 5.011], [5.231, 5.897, 5.234], [9.126, 8.179, 9.061], [8.729, 2.62, 12.189], [0.892, 1.212, 8.763], [1.892, 6.64, 8.804], [2.69, 7.926, 12.177], [7.094, 9.473, 13.212], [6.396, 6.218, 6.378], [10.339, 8.95, 15.915], [6.425, 4.864, 7.315], [9.197, 1.808, 7.404], [8.513, 4.298, 14.127], [5.918, 7.503, 7.233], [6.14, 3.351, 6.738], [2.119, 2.193, 6.689], [5.834, 2.175, 7.807], [2.945, 2.795, 9.322], [3.899, 4.96, 5.661], [5.811, 10.486, 13.423], [10.445, 3.09, 5.43], [4.702, 3.563, 5.989], [0.158, 8.601, 18.524], [2.868, 1.083, 11.358], [10.257, 4.727, 11.829], [8.247, 10.3, 12.401], [4.213, 7.534, 12.008], [3.784, 2.191, 10.598], [4.252, 3.501, 11.398], [9.077, 0.644, 9.856], [7.493, 2.953, 5.855], [4.813, 3.069, 18.04], [5.864, 5.738, 11.433], [0.19, 8.689, 8.832], [0.112, 9.487, 14.453], [9.209, 6.753, 8.221], [0.376, 6.528, 6.403], [5.028, 0.92, 8.472], [8.963, 8.633, 10.645], [9.854, 1.72, 8.886], [5.696, 10.062, 7.972], [9.309, 6.097, 6.773], [1.32, 4.409, 7.384], [0.296, 6.2, 12.145], [7.337, 10.162, 22.171], [6.249, 0.606, 16.476], [2.083, 2.426, 23.936], [5.587, 3.798, 22.461], [7.437, 9.001, 18.13], [1.667, 1.512, 16.301], [3.839, 6.381, 23.564], [2.168, 8.817, 20.262], [2.086, 3.796, 22.463], [3.631, 2.031, 16.899], [9.086, 9.048, 22.464], [3.876, 0.311, 15.476], [5.589, 5.236, 23.987], [7.352, 2.315, 19.774], [0.197, 7.231, 19.927], [7.335, 7.636, 21.98], [0.339, 6.383, 23.564], [0.334, 7.635, 21.979], [9.086, 7.678, 23.937], [5.506, 8.783, 20.088], [2.009, 10.243, 14.699], [5.588, 10.486, 23.986], [2.044, 4.725, 18.819], [4.984, 5.227, 16.311], [8.866, 6.188, 19.653], [9.218, 3.606, 20.19], [2.084, 7.676, 23.939], [0.274, 3.318, 18.182], [2.086, 9.047, 22.465], [7.338, 6.383, 23.563], [3.831, 7.635, 21.98], [9.033, 1.019, 20.267], [0.337, 1.134, 23.561], [0.336, 10.161, 22.173], [0.236, 2.186, 19.941], [5.608, 6.223, 20.152], [3.734, 8.312, 18.161], [2.067, 6.254, 20.242], [0.333, 2.384, 21.977], [4.265, 4.995, 13.507], [7.35, 6.433, 15.278], [7.184, 7.474, 19.727], [5.455, 9.939, 18.26], [9.086, 10.486, 23.987], [3.83, 2.384, 21.978], [5.711, 4.765, 18.546], [0.338, 4.912, 22.174], [2.087, 10.485, 23.988], [1.904, 3.407, 20.273], [5.584, 2.428, 23.932], [1.613, 4.04, 14.738], [3.844, 7.278, 19.966], [2.089, 5.235, 23.989], [3.837, 1.134, 23.562], [9.084, 2.428, 23.933], [3.837, 4.911, 22.174], [5.584, 7.677, 23.935], [9.087, 3.798, 22.461], [7.61, 3.986, 18.23], [7.337, 1.134, 23.56], [3.836, 10.16, 22.174], [3.619, 0.419, 18.215], [2.517, 3.812, 17.012], [5.586, 9.048, 22.463], [2.033, 9.616, 18.408], [7.332, 2.387, 21.977], [5.946, 3.662, 20.287], [9.2, 10.1, 18.822], [9.088, 5.236, 23.987], [8.955, 8.702, 20.338], [7.338, 4.913, 22.171], [3.786, 5.79, 18.43], [9.085, 5.864, 14.996], [6.685, 8.15, 12.35], [9.536, 7.545, 16.101], [1.423, 9.128, 16.482], [8.284, 1.089, 16.17], [7.192, 7.992, 16.267], [9.903, 6.616, 13.454], [2.955, 6.433, 15.636], [6.211, 0.773, 19.408], [8.332, 1.454, 17.909], [4.256, 6.845, 16.741], [6.685, 6.623, 17.899], [9.67, 2.145, 15.607], [0.68, 0.558, 18.888], [5.435, 8.32, 16.267], [1.554, 1.254, 13.578], [3.523, 4.662, 15.096], [1.826, 6.574, 12.547], [9.285, 4.683, 18.524], [9.796, 4.771, 16.413], [4.455, 2.754, 15.164], [9.368, 10.065, 16.673], [0.702, 3.156, 16.098], [5.445, 1.075, 14.835], [7.344, 1.923, 14.559]]}, "structure_after_r2SCAN": {"cell_angstrom": [10.5, 10.5, 29.0], "elements": "Si O O Si Si O O O O Si O O O Si O Si O Si O O O O Si O Si Si Si Si O O Si O O O Si Si Si Si O O O O Si O O O Si O O O O O O O O Si O O O O O O O O O Si O Si O Si O Si O O O Hf O O Hf O Hf Hf Hf O O Hf Hf O Hf O O O Hf O Hf O O O O O Hf Hf O O Hf O Hf O O O O O O Hf Hf O O Hf O O O O O Hf O Hf O O O Hf O Hf O O O Hf Hf O O Hf O O O O Ta O O O Ti Ti O O O O Ti O O O O O Ti O Ti O O O Ta Ti O", "tags": "0111101011101010110111000111001100110100100001010011111111011110001000012122112121212112222112111121222122111121111221221211222222122112121121211111111111111111111111111", "positions_angstrom": [[6.169, 8.598, 8.393], [0.35, 10.438, 11.592], [9.643, 3.158, 9.658], [9.306, 10.158, 11.126], [7.822, 3.063, 13.375], [3.147, 6.063, 6.634], [0.172, 6.916, 10.676], [7.966, 6.501, 5.89], [5.666, 7.978, 9.825], [5.688, 7.365, 11.333], [7.627, 9.12, 14.694], [3.481, 0.656, 8.053], [6.422, 3.512, 12.734], [1.668, 5.991, 7.324], [2.714, 9.093, 13.246], [1.436, 3.488, 6.024], [0.528, 5.83, 18.376], [1.398, 1.132, 11.966], [7.749, 8.847, 8.584], [0.845, 2.517, 11.409], [5.064, 1.312, 10.047], [2.252, 8.485, 10.661], [9.06, 3.06, 6.37], [9.16, 4.525, 7.015], [2.323, 1.757, 8.241], [9.974, 3.304, 11.247], [5.262, 4.491, 12.204], [1.176, 7.757, 9.714], [2.502, 4.258, 5.011], [5.231, 5.897, 5.234], [9.135, 8.185, 9.045], [8.814, 2.63, 12.171], [0.892, 1.212, 8.763], [1.892, 6.64, 8.804], [2.742, 7.95, 12.131], [7.13, 9.481, 13.164], [6.396, 6.218, 6.378], [10.426, 8.962, 15.851], [6.425, 4.864, 7.315], [9.197, 1.808, 7.404], [8.528, 4.332, 14.082], [5.918, 7.503, 7.233], [6.14, 3.351, 6.738], [2.119, 2.193, 6.689], [5.834, 2.175, 7.807], [2.958, 2.803, 9.306], [3.899, 4.96, 5.661], [5.844, 10.485, 13.368], [10.445, 3.09, 5.43], [4.702, 3.563, 5.989], [0.258, 8.621, 18.442], [2.902, 1.096, 11.344], [10.32, 4.75, 11.812], [8.275, 10.322, 12.373], [4.251, 7.494, 11.993], [3.805, 2.207, 10.58], [4.281, 3.529, 11.356], [9.072, 0.651, 9.843], [7.493, 2.953, 5.855], [4.902, 3.102, 17.969], [5.937, 5.737, 11.387], [0.199, 8.701, 8.806], [0.201, 9.487, 14.386], [9.209, 6.753, 8.221], [0.376, 6.528, 6.403], [5.028, 0.92, 8.472], [8.996, 8.645, 10.629], [9.854, 1.72, 8.886], [5.696, 10.062, 7.972], [9.309, 6.097, 6.773], [1.32, 4.409, 7.384], [0.342, 6.228, 12.117], [7.443, 10.18, 22.084], [6.341, 0.624, 16.417], [2.189, 2.444, 23.849], [5.693, 3.816, 22.374], [7.546, 9.029, 18.06], [1.746, 1.537, 16.242], [3.945, 6.399, 23.477], [2.254, 8.828, 20.18], [2.193, 3.814, 22.376], [3.712, 2.062, 16.844], [9.192, 9.066, 22.376], [3.957, 0.327, 15.437], [5.695, 5.254, 23.9], [7.458, 2.332, 19.687], [0.303, 7.257, 19.841], [7.441, 7.654, 21.892], [0.445, 6.401, 23.477], [0.44, 7.653, 21.892], [9.192, 7.695, 23.85], [5.603, 8.808, 20.005], [2.087, 10.272, 14.645], [5.694, 10.504, 23.899], [2.148, 4.752, 18.738], [5.076, 5.24, 16.232], [8.956, 6.219, 19.558], [9.326, 3.64, 20.104], [2.19, 7.694, 23.852], [0.371, 3.331, 18.089], [2.192, 9.065, 22.378], [7.444, 6.401, 23.476], [3.937, 7.653, 21.893], [9.139, 1.051, 20.18], [0.443, 1.151, 23.474], [0.443, 10.178, 22.086], [0.342, 2.215, 19.856], [5.718, 6.245, 20.092], [3.822, 8.323, 18.089], [2.168, 6.268, 20.157], [0.439, 2.402, 21.89], [4.369, 5.013, 13.464], [7.416, 6.467, 15.243], [7.285, 7.505, 19.655], [5.55, 9.963, 18.185], [9.193, 10.504, 23.9], [3.936, 2.402, 21.89], [5.813, 4.786, 18.481], [0.444, 4.93, 22.087], [2.193, 10.503, 23.9], [2.01, 3.429, 20.181], [5.69, 2.446, 23.845], [1.701, 4.073, 14.666], [3.949, 7.288, 19.886], [2.196, 5.253, 23.901], [3.943, 1.152, 23.475], [9.19, 2.446, 23.846], [3.943, 4.929, 22.086], [5.69, 7.695, 23.848], [9.193, 3.816, 22.374], [7.712, 4.018, 18.141], [7.444, 1.152, 23.473], [3.942, 10.178, 22.086], [3.721, 0.439, 18.139], [2.609, 3.851, 16.93], [5.692, 9.066, 22.375], [2.139, 9.634, 18.329], [7.438, 2.405, 21.889], [6.054, 3.678, 20.206], [9.309, 10.126, 18.746], [9.194, 5.254, 23.9], [9.064, 8.729, 20.255], [7.444, 4.931, 22.084], [3.899, 5.798, 18.366], [9.142, 5.885, 14.943], [6.72, 8.155, 12.314], [9.6, 7.574, 16.051], [1.509, 9.147, 16.414], [8.384, 1.122, 16.095], [7.283, 8.024, 16.219], [9.932, 6.655, 13.406], [3.051, 6.461, 15.584], [6.331, 0.79, 19.321], [8.434, 1.501, 17.827], [4.372, 6.863, 16.67], [6.75, 6.664, 17.83], [9.753, 2.181, 15.5], [0.796, 0.579, 18.825], [5.522, 8.36, 16.219], [1.578, 1.277, 13.548], [3.605, 4.678, 15.041], [1.861, 6.622, 12.534], [9.386, 4.71, 18.445], [9.889, 4.796, 16.342], [4.523, 2.769, 15.109], [9.472, 10.1, 16.6], [0.786, 3.178, 16.019], [5.515, 1.076, 14.783], [7.41, 1.937, 14.503]]}, "run_times": ["melt and quench of 2 cells with the learned potential PET-MAD, 64 runs (169 atoms): 2,321 to 8,262 s each on 4 vCPUs (AMD EPYC, Intel Xeon).", "r²SCAN relaxation, 128 runs (169 atoms): 108 to 1,834 s each on 16 vCPUs (AMD EPYC, Intel Xeon).", "HSE06 single point, 4 runs (169 atoms): 456 to 996 s each on 16 vCPUs (AMD EPYC, Intel Xeon)."]}